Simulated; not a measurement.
{"material": "amorphous SiO₂/largely crystalline HfO₂ with an oxide layer of 75% Li and 25% Ga", "family": "dipole layers between amorphous silica and largely crystalline hafnia", "design": {"dopant": "Li", "codopant": "Ga", "share": 25}, "added_cations_1e14_per_cm2": {"Ga": 1.81, "Li": 5.44}, "method": "Learned potentials made this structure. NEP89 quenched the two films, and PET-MAD relaxed them, and then, with every mass set to 25 u, melted the middle of the stack at 5000 K, held it at 3200 K for 4.5 ps, cooled it to 1400 K in 9 ps and then to 100 K, and relaxed it. r²SCAN at 500 eV (PAW, Γ point, dipole correction) then relaxed it for up to 12 steps, towards 0.12 eV/Å. Atoms tagged 0 stayed where the potentials put them, and those tagged 2 moved as one body. The undoped stacks' and crystalline oxides' values were calculated beforehand in the DFT code, with the same PAW files. A threshold shift is the vacuum step of a blank, which is the same stack with a layer of HfO₂, less this stack's.", "check_against_measurements": "This method missed its check: for six elements, differences between mean shifts were 0.32 V off, where 0.25 was allowed and predicting no change gives 0.44. That supports a large change's direction, and not its size. The other quantities are unchecked. No measured shift was compared for Ga. No measured shift was compared for Li.", "limits": "There is no silicon channel, gate metal or fixed charge, and the layer was put at the interface by hand. The potentials have no explicit long-range electrostatics. PET-MAD's energies favour large dipoles more than r²SCAN's do, so it probably exaggerates differences between layers. The slab's free faces can set its gap. The melt's height is fixed by an assumed volume for each oxide, which the added thickness mostly repeats.", "note": "This is one small glass. Its step scatters from glass to glass by 0.6 to 1.2 V, depending on the layer, so only the mean of many is a prediction. A state's shares are as the DFT code divides it among the atoms, and another division would give other shares.", "zero_of_the_shifts": "The blank only adds HfO₂ to HfO₂, which should shift nothing, yet its vacuum step lies 0.26 ± 0.05 V from that of the stack with no layer, for an unknown cause. So the zero of these shifts is unsure by about that much, and those from the blank were mostly more negative than the measured ones.", "threshold_shift_of_all_cells_V": {"mean": -0.715, "standard_error": 0.075, "cells": 126, "mean_from_the_stack_with_no_layer": -0.449}, "r2SCAN": {"vacuum_step_hafnia_less_silica_eV": -1.403, "slab_gap_eV": 3.37, "highest_filled_state_shares": {"O": 0.93, "Si": 0.05, "Hf": 0.0, "Ga": 0.0, "Li": 0.02}, "lowest_empty_state_shares": {"O": 0.41, "Si": 0.0, "Hf": 0.58, "Ga": 0.0, "Li": 0.0}, "threshold_shift_V": -0.157, "largest_force_left_eV_per_angstrom": 0.117, "dopants": {"Ga": {"effective_coordination_number": 3.91, "oxygen_bond_angstrom": 1.85, "share_of_its_oxygens_on_Si": 0.5, "share_of_its_oxygens_on_Hf": 0.5}, "Li": {"effective_coordination_number": 2.84, "oxygen_bond_angstrom": 1.972, "share_of_its_oxygens_on_Si": 0.65, "share_of_its_oxygens_on_Hf": 0.53}}, "Si_O_Si_bridges": 41, "oxygens_on_one_Si": 14, "O_O_bonds": 0}, "structure_from_the_learned_potentials": {"cell_angstrom": [10.5, 10.5, 28.0], "elements": "O O Si O O O O Si Si O O Si O O O Si O O Si Si Si O O Si O O O Si O O Si Si O O O O O Si Si O O O Si Si O O Si O O Si O O O O O O O O O Si O Si Si O O O O Si Si O O Si O Hf O Hf O Hf Hf O O Hf Hf O O O O Hf O O O O O O O Hf O Hf O Hf O Hf O O Hf O O Hf O O O Hf O Hf O O O O O Hf O O O Hf O O O O Hf Hf O Hf Hf Hf O O O Hf O O O O O Hf O Ga O Li Li O O Li Li Li O Li O Ga", "tags": "01110100010100111001001000001100110001001010111011101010000110101111011111221112112122221122211211111212211122222222111112111212122112122221122211111111111111", "positions_angstrom": [[2.293, 9.936, 7.291], [7.83, 0.754, 10.131], [5.596, 10.345, 12.414], [2.7, 5.411, 10.896], [10.026, 10.475, 7.496], [9.125, 5.769, 11.636], [7.614, 9.796, 6.188], [3.198, 8.731, 6.697], [0.568, 2.601, 8.764], [2.025, 1.449, 14.659], [9.346, 1.275, 5.399], [8.347, 0.717, 13.443], [1.461, 1.271, 8.772], [9.196, 4.045, 5.531], [9.279, 1.343, 12.228], [6.588, 6.78, 9.776], [7.17, 10.294, 12.798], [6.15, 9.936, 8.343], [1.002, 10.329, 8.191], [7.79, 4.83, 11.709], [3.392, 6.002, 7.573], [3.493, 7.612, 7.85], [7.434, 4.75, 13.26], [0.441, 7.893, 5.896], [5.853, 1.203, 6.381], [0.282, 7.858, 7.538], [1.754, 5.787, 7.64], [6.083, 5.442, 6.838], [8.16, 7.402, 9.855], [5.38, 0.2, 10.814], [0.398, 6.431, 8.348], [9.341, 2.633, 6.32], [6.637, 5.488, 10.804], [3.549, 2.891, 10.606], [2.081, 8.043, 5.625], [0.166, 2.857, 7.222], [4.703, 9.292, 6.215], [2.972, 4.16, 9.861], [6.062, 10.117, 6.727], [10.09, 9.16, 5.315], [7.612, 1.868, 14.274], [6.029, 2.026, 8.842], [4.289, 7.846, 13.793], [9.2, 10.286, 6.091], [1.008, 9.372, 9.484], [1.459, 3.801, 9.32], [1.078, 9.114, 11.092], [9.614, 5.577, 7.753], [8.334, 10.294, 17.067], [2.777, 3.346, 17.77], [9.872, 2.336, 9.788], [6.267, 6.156, 8.282], [4.974, 8.92, 12.854], [4.55, 5.86, 6.372], [10.133, 8.396, 11.493], [10.116, 6.56, 5.385], [7.469, 5.895, 6.065], [5.995, 3.833, 6.842], [8.076, 2.392, 7.3], [6.334, 0.564, 9.536], [4.768, 0.974, 13.213], [9.087, 5.544, 6.176], [8.714, 1.938, 10.807], [3.85, 4.76, 8.543], [2.337, 7.993, 11.236], [1.215, 6.482, 13.078], [5.503, 7.805, 10.206], [2.411, 6.532, 12.0], [6.465, 2.39, 7.324], [7.924, 3.294, 11.154], [0.278, 6.575, 9.905], [9.465, 7.088, 10.765], [6.249, 10.007, 19.005], [7.759, 0.944, 18.49], [4.602, 0.594, 20.675], [8.094, 1.856, 22.254], [1.245, 3.312, 17.214], [9.632, 3.622, 17.362], [1.131, 8.361, 18.17], [6.34, 3.007, 22.683], [2.992, 8.354, 14.62], [4.453, 0.361, 18.419], [9.84, 4.442, 21.152], [6.42, 4.357, 15.492], [4.601, 5.844, 20.67], [9.847, 0.566, 22.628], [1.09, 0.6, 20.671], [4.596, 7.104, 22.251], [9.756, 1.883, 18.523], [3.936, 3.238, 16.538], [9.85, 8.257, 22.681], [8.097, 8.572, 20.868], [4.599, 8.571, 20.863], [5.771, 1.893, 18.335], [0.924, 10.116, 16.967], [4.595, 1.856, 22.254], [6.283, 4.742, 19.047], [4.495, 6.32, 18.628], [4.136, 0.333, 16.434], [8.371, 6.344, 18.733], [2.67, 9.86, 19.008], [1.092, 1.857, 22.253], [9.628, 4.71, 19.041], [1.091, 3.324, 20.862], [1.093, 7.107, 22.248], [2.898, 7.341, 18.248], [4.926, 5.542, 16.871], [4.249, 5.053, 14.914], [6.35, 0.566, 22.626], [4.594, 3.318, 20.859], [2.843, 5.814, 22.613], [9.847, 9.694, 21.155], [8.09, 5.85, 20.671], [2.842, 4.437, 21.149], [8.091, 3.323, 20.864], [1.085, 5.847, 20.668], [2.871, 1.898, 18.552], [9.908, 7.417, 18.371], [6.521, 7.182, 17.998], [6.837, 6.536, 16.092], [0.618, 7.849, 16.06], [2.844, 8.254, 22.679], [3.222, 4.542, 18.794], [3.868, 1.69, 14.876], [10.26, 9.797, 19.119], [6.345, 5.814, 22.627], [9.65, 3.678, 15.341], [6.344, 8.256, 22.685], [9.492, 9.228, 15.918], [6.35, 9.69, 21.157], [8.102, 0.599, 20.673], [0.963, 0.866, 18.59], [6.039, 3.664, 17.424], [6.343, 4.441, 21.154], [3.793, 6.486, 12.973], [9.842, 3.008, 22.681], [2.844, 0.565, 22.622], [8.096, 7.104, 22.255], [2.843, 3.006, 22.679], [8.146, 7.854, 15.536], [8.223, 5.334, 17.007], [1.096, 8.574, 20.857], [9.84, 5.816, 22.623], [2.847, 9.69, 21.154], [5.312, 7.008, 14.77], [1.631, 6.983, 14.808], [7.802, 2.696, 17.292], [4.565, 2.786, 12.118], [1.103, 3.397, 15.139], [4.121, 3.454, 13.852], [1.492, 10.457, 11.813], [2.519, 1.265, 10.705], [3.862, 8.201, 9.867], [2.415, 9.936, 15.696], [9.451, 10.343, 14.284], [0.779, 0.734, 13.31], [2.41, 5.415, 15.376], [7.965, 3.621, 14.58]]}, "structure_after_r2SCAN": {"cell_angstrom": [10.5, 10.5, 28.0], "elements": "O O Si O O O O Si Si O O Si O O O Si O O Si Si Si O O Si O O O Si O O Si Si O O O O O Si Si O O O Si Si O O Si O O Si O O O O O O O O O Si O Si Si O O O O Si Si O O Si O Hf O Hf O Hf Hf O O Hf Hf O O O O Hf O O O O O O O Hf O Hf O Hf O Hf O O Hf O O Hf O O O Hf O Hf O O O O O Hf O O O Hf O O O O Hf Hf O Hf Hf Hf O O O Hf O O O O O Hf O Ga O Li Li O O Li Li Li O Li O Ga", "tags": "01110100010100111001001000001100110001001010111011101010000110101111011111221112112122221122211211111212211122222222111112111212122112122221122211111111111111", "positions_angstrom": [[2.293, 9.936, 7.291], [7.832, 0.759, 10.108], [5.554, 10.362, 12.378], [2.658, 5.427, 10.849], [10.026, 10.475, 7.496], [9.09, 5.778, 11.612], [7.614, 9.796, 6.188], [3.198, 8.731, 6.697], [0.568, 2.601, 8.764], [1.941, 1.495, 14.57], [9.346, 1.275, 5.399], [8.288, 0.736, 13.416], [1.461, 1.271, 8.772], [9.196, 4.045, 5.531], [9.226, 1.377, 12.215], [6.567, 6.801, 9.763], [7.123, 10.295, 12.779], [6.15, 9.936, 8.343], [1.002, 10.329, 8.191], [7.755, 4.842, 11.668], [3.392, 6.002, 7.573], [3.493, 7.612, 7.85], [7.39, 4.759, 13.212], [0.441, 7.893, 5.896], [5.853, 1.203, 6.381], [0.282, 7.858, 7.538], [1.754, 5.787, 7.64], [6.083, 5.442, 6.838], [8.138, 7.416, 9.837], [5.366, 0.232, 10.788], [0.398, 6.431, 8.348], [9.341, 2.633, 6.32], [6.603, 5.509, 10.781], [3.531, 2.898, 10.599], [2.081, 8.043, 5.625], [0.166, 2.857, 7.222], [4.703, 9.292, 6.215], [2.96, 4.162, 9.844], [6.062, 10.117, 6.727], [10.09, 9.16, 5.315], [7.537, 1.877, 14.246], [6.029, 2.026, 8.842], [4.204, 7.88, 13.704], [9.2, 10.286, 6.091], [0.995, 9.37, 9.476], [1.452, 3.807, 9.307], [1.039, 9.127, 11.082], [9.614, 5.577, 7.753], [8.199, 10.437, 16.94], [2.678, 3.459, 17.673], [9.879, 2.346, 9.796], [6.267, 6.156, 8.282], [4.898, 8.941, 12.764], [4.55, 5.86, 6.372], [10.097, 8.41, 11.481], [10.116, 6.56, 5.385], [7.469, 5.895, 6.065], [5.995, 3.833, 6.842], [8.076, 2.392, 7.3], [6.334, 0.567, 9.521], [4.724, 0.988, 13.177], [9.087, 5.544, 6.176], [8.692, 1.958, 10.781], [3.85, 4.76, 8.543], [2.29, 8.005, 11.222], [1.137, 6.462, 13.021], [5.484, 7.831, 10.185], [2.333, 6.53, 11.953], [6.465, 2.39, 7.324], [7.89, 3.314, 11.092], [0.259, 6.584, 9.902], [9.436, 7.098, 10.749], [6.138, 10.141, 18.913], [7.656, 1.079, 18.369], [4.476, 0.787, 20.566], [7.968, 2.049, 22.145], [1.134, 3.391, 17.148], [9.522, 3.755, 17.284], [1.044, 8.498, 18.093], [6.214, 3.2, 22.574], [2.905, 8.385, 14.525], [4.342, 0.477, 18.326], [9.715, 4.635, 21.043], [6.314, 4.389, 15.408], [4.476, 6.037, 20.56], [9.722, 0.759, 22.519], [0.965, 0.792, 20.562], [4.47, 7.297, 22.142], [9.631, 2.025, 18.43], [3.823, 3.32, 16.444], [9.724, 8.45, 22.572], [7.972, 8.765, 20.759], [4.473, 8.764, 20.754], [5.66, 2.001, 18.231], [0.815, 10.219, 16.879], [4.469, 2.049, 22.145], [6.168, 4.89, 18.945], [4.42, 6.457, 18.5], [4.039, 0.408, 16.349], [8.26, 6.499, 18.611], [2.534, 10.006, 18.913], [0.966, 2.05, 22.144], [9.527, 4.898, 18.938], [0.965, 3.516, 20.752], [0.968, 7.3, 22.139], [2.826, 7.492, 18.149], [4.833, 5.639, 16.76], [4.163, 5.106, 14.811], [6.225, 0.759, 22.517], [4.468, 3.511, 20.75], [2.718, 6.007, 22.504], [9.721, 9.887, 21.046], [7.964, 6.043, 20.562], [2.717, 4.63, 21.04], [7.966, 3.516, 20.754], [0.96, 6.04, 20.559], [2.784, 2.024, 18.468], [9.736, 7.646, 18.21], [6.406, 7.308, 17.877], [6.752, 6.629, 15.977], [0.561, 7.921, 15.982], [2.719, 8.447, 22.57], [3.131, 4.671, 18.67], [3.779, 1.749, 14.792], [10.148, 9.972, 19.021], [6.219, 6.007, 22.518], [9.558, 3.718, 15.279], [6.219, 8.449, 22.576], [9.398, 9.297, 15.897], [6.224, 9.882, 21.048], [7.976, 0.792, 20.563], [0.851, 1.025, 18.473], [5.902, 3.772, 17.343], [6.217, 4.634, 21.044], [3.716, 6.497, 12.916], [9.716, 3.201, 22.572], [2.719, 0.758, 22.512], [7.97, 7.297, 22.146], [2.718, 3.199, 22.57], [8.061, 7.946, 15.446], [8.148, 5.462, 16.888], [0.971, 8.767, 20.748], [9.715, 6.008, 22.514], [2.722, 9.883, 21.045], [5.242, 7.061, 14.662], [1.545, 7.014, 14.75], [7.687, 2.847, 17.22], [4.585, 2.801, 12.082], [0.976, 3.436, 15.043], [4.053, 3.499, 13.764], [1.44, 10.471, 11.806], [2.482, 1.284, 10.739], [3.823, 8.193, 9.874], [2.296, 10.018, 15.58], [9.408, 10.382, 14.25], [0.672, 0.748, 13.276], [2.322, 5.445, 15.311], [7.867, 3.636, 14.544]]}, "run_times": ["melt and quench of 2 cells with the learned potential PET-MAD, 64 runs (158 atoms): 2,067 to 6,569 s each on 4 vCPUs (AMD EPYC, Intel Xeon).", "r²SCAN relaxation, 126 runs (158 atoms): 96 to 869 s each on 16 vCPUs (AMD EPYC, Intel Xeon).", "HSE06 single point, 4 runs (158 atoms): 362 to 880 s each on 16 vCPUs (AMD EPYC, Intel Xeon)."]}